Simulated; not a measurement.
{"material": "amorphous Be₀.₆Ti₀.₄O₁.₄ on 4H-SiC", "family": "amorphous insulators on GaN and silicon carbide", "design": {"channel": "4H-SiC", "host": "Be", "guest": "Ti", "share": 0.4, "nitrogen": 0}, "what": "one cell of amorphous Be₀.₆Ti₀.₄O₁.₄", "formula": "Be30Ti20O70", "method": "Quenched from the melt with the learned potential PET-MAD, which also gave the vibrations, and relaxed with its cell in r²SCAN (our DFT code). The gap with vibrations is from one snapshot, so its difference from the gap at rest is noisy. A gap is at Γ. It passes over one filled level for every 20 anions, and up to as many empty ones that are spread over fewer than ten atoms. The optical permittivity is from r²SCAN in VASP.", "check_against_measurements": {"summary": "Barriers for holes were compared with 18 photoemission values from three groups, mostly of simple oxides on GaN. A change of insulator within one group's values was 0.63 eV off, against 1.03 eV for predicting no change, but among the metal oxides alone it was hardly better than predicting no change. Barriers for electrons failed the same check (1.6 eV off, no better than no change), and oxynitrides, the interface's own dipole and the other properties are unchecked.", "properties": {"barrier for holes": {"bar": "missed, with an error in a change of 0.63 eV, where 0.5 was allowed and predicting no change gives 1.03", "least_change_taken_as_resolved": "0.65 eV"}}, "failed": {"barrier for electrons": "an error in a change of 1.63 eV, against a bar of 0.50 and 1.60 for predicting no change"}}, "known_limit": "Against 12 measured cases on GaN and SiC, ten of this method's conduction edges were within about 0.8 eV, as often high as low. MgO's was about 3 eV too low, and that of an oxide of Al and Ti 1.5 eV too high. So a change in the barrier for electrons between insulators was no better than predicting none.", "caveats": ["By our own rule, a cell is partly crystallised if its cations' strongest Bragg peak is over half a perfect crystal's. Glassy ones have 0.15 to 0.4 of it, and some lie between.", "The hybrid's gaps of these glasses can miss those of real films by about 2 eV either way. Silica's is 9.9 eV against a measured 8.9 (Afanas'ev and Stesmans, 2000), and MgO's barriers on GaN are 2.3 eV for holes and 0.1 for electrons, against a measured 1.2 and 2.8 (Supardan and colleagues, 2019)."], "quench_ps": 15.3, "partly_crystallised": false, "density_g_cm3": 3.194, "optical_permittivity_zz": 4.114, "gap_ev": {"r2scan": 3.373, "hse06": 4.549, "dielectric_dependent_pbe0": 5.254, "dielectric_dependent_pbe0_with_vibrations": 5.07}, "cations": {"Be": {"anions_around": 3.833, "median_bond_angstrom": 1.631}, "Ti": {"anions_around": 5.45, "median_bond_angstrom": 1.926}}, "largest_force_left_ev_angstrom": 0.035, "structure_from_learned_potential": {"lattice_angstrom": [[10.686, 0.0, 0.0], [0.0, 10.686, 0.0], [0.0, 0.0, 10.686]], "sites_fractional": [["O", 0.6231, 0.991, 0.2942], ["O", 0.6908, 0.5888, 0.0527], ["O", 0.7178, 0.0725, 0.0559], ["O", 0.4153, 0.9201, 0.0641], ["Be", 0.8162, 0.9102, 0.6346], ["O", 0.522, 0.7717, 0.2615], ["Be", 0.5593, 0.5383, 0.0253], ["O", 0.1062, 0.867, 0.7467], ["Be", 0.4025, 0.6389, 0.9378], ["O", 0.9496, 0.3012, 0.3015], ["O", 0.3786, 0.3326, 0.2524], ["O", 0.4708, 0.662, 0.0638], ["Be", 0.5862, 0.129, 0.0504], ["O", 0.3552, 0.5996, 0.6237], ["Be", 0.5137, 0.0734, 0.3801], ["O", 0.248, 0.7308, 0.4595], ["Be", 0.7401, 0.3149, 0.7823], ["Be", 0.5129, 0.8101, 0.1094], ["Be", 0.4755, 0.6331, 0.2204], ["Be", 0.422, 0.993, 0.5958], ["Ti", 0.8766, 0.5692, 0.8584], ["Ti", 0.7505, 0.9675, 0.1929], ["Ti", 0.6019, 0.8323, 0.407], ["Be", 0.9104, 0.3248, 0.9854], ["O", 0.118, 0.9505, 0.9707], ["Be", 0.0007, 0.2605, 0.4393], ["Ti", 0.7283, 0.8934, 0.8991], ["O", 0.8473, 0.8355, 0.278], ["Be", 0.2589, 0.6042, 0.7417], ["O", 0.4686, 0.1273, 0.6769], ["O", 0.8246, 0.5297, 0.2778], ["Be", 0.3581, 0.1519, 0.9446], ["O", 0.8284, 0.3937, 0.0945], ["O", 0.3028, 0.7056, 0.8561], ["Ti", 0.5554, 0.3456, 0.2176], ["O", 0.2286, 0.4813, 0.827], ["Ti", 0.027, 0.0072, 0.8111], ["Be", 0.5, 0.5845, 0.588], ["O", 0.5171, 0.1139, 0.9268], ["O", 0.0626, 0.924, 0.4603], ["O", 0.5094, 0.723, 0.5126], ["O", 0.8901, 0.6641, 0.1022], ["Ti", 0.1585, 0.7785, 0.9233], ["Be", 0.3817, 0.1801, 0.1994], ["O", 0.1522, 0.2169, 0.4103], ["O", 0.5071, 0.9599, 0.4795], ["O", 0.9045, 0.5403, 0.7009], ["O", 0.111, 0.1446, 0.7639], ["O", 0.3028, 0.1374, 0.0788], ["O", 0.2559, 0.9013, 0.2772], ["O", 0.7716, 0.9228, 0.4904], ["Be", 0.8046, 0.5375, 0.1262], ["Ti", 0.2489, 0.4393, 0.2763], ["O", 0.5375, 0.2065, 0.4491], ["O", 0.5816, 0.3253, 0.7442], ["O", 0.7985, 0.7405, 0.8918], ["O", 0.1458, 0.3624, 0.1661], ["O", 0.4018, 0.8555, 0.6607], ["O", 0.2135, 0.7761, 0.0859], ["Ti", 0.846, 0.6385, 0.554], ["Ti", 0.0709, 0.7854, 0.5863], ["Be", 0.7167, 0.3736, 0.9906], ["Ti", 0.0469, 0.2181, 0.1871], ["O", 0.7008, 0.3404, 0.312], ["Ti", 0.2293, 0.7322, 0.2754], ["O", 0.141, 0.6418, 0.6459], ["Be", 0.8842, 0.1588, 0.6258], ["O", 0.1269, 0.0703, 0.2238], ["O", 0.9782, 0.4327, 0.911], ["O", 0.8356, 0.2818, 0.6798], ["O", 0.4649, 0.5089, 0.8907], ["O", 0.7278, 0.4626, 0.8557], ["O", 0.7781, 0.2549, 0.9165], ["O", 0.277, 0.0412, 0.5651], ["Ti", 0.919, 0.6794, 0.2718], ["O", 0.0523, 0.6465, 0.899], ["Be", 0.907, 0.3928, 0.6123], ["Be", 0.4449, 0.9687, 0.9219], ["Be", 0.3495, 0.4124, 0.8586], ["Ti", 0.2196, 0.0576, 0.3937], ["O", 0.3609, 0.268, 0.8502], ["O", 0.5384, 0.8556, 0.8769], ["O", 0.9163, 0.1456, 0.4844], ["Be", 0.2331, 0.5902, 0.5294], ["Ti", 0.2784, 0.1435, 0.7148], ["O", 0.6935, 0.8877, 0.7175], ["Be", 0.504, 0.2057, 0.8051], ["O", 0.87, 0.9967, 0.9107], ["Be", 0.8338, 0.1295, 0.9796], ["O", 0.6803, 0.8378, 0.0724], ["O", 0.3232, 0.0343, 0.849], ["O", 0.9034, 0.0241, 0.6835], ["Be", 0.1773, 0.3377, 0.5188], ["Ti", 0.5482, 0.7908, 0.72], ["O", 0.976, 0.67, 0.4575], ["Be", 0.1015, 0.5042, 0.884], ["O", 0.5286, 0.1802, 0.1693], ["O", 0.9647, 0.1968, 0.0383], ["Ti", 0.9066, 0.9914, 0.4102], ["O", 0.7171, 0.6737, 0.4426], ["O", 0.8068, 0.466, 0.5163], ["Ti", 0.2433, 0.9675, 0.1096], ["O", 0.5437, 0.4565, 0.5219], ["Be", 0.5876, 0.4849, 0.7951], ["O", 0.8771, 0.0649, 0.2545], ["O", 0.3064, 0.2931, 0.6009], ["O", 0.9026, 0.7828, 0.6446], ["Be", 0.7592, 0.7131, 0.0423], ["O", 0.3299, 0.593, 0.2439], ["Be", 0.3674, 0.747, 0.5552], ["Be", 0.8356, 0.3739, 0.2494], ["O", 0.2194, 0.4663, 0.4437], ["O", 0.5554, 0.5209, 0.2721], ["O", 0.5852, 0.6176, 0.7134], ["Ti", 0.4839, 0.2889, 0.5764], ["O", 0.5823, 0.387, 0.055], ["O", 0.0329, 0.3516, 0.5516], ["O", 0.0878, 0.6495, 0.2582], ["O", 0.3692, 0.0979, 0.325], ["Ti", 0.6765, 0.4946, 0.405]]}, "structure_after_r2scan": {"lattice_angstrom": [[10.691, 0.044, -0.287], [0.044, 10.574, -0.207], [-0.287, -0.207, 10.809]], "sites_fractional": [["O", 0.6253, 0.9962, 0.3001], ["O", 0.685, 0.589, 0.0552], ["O", 0.723, 0.0676, 0.0548], ["O", 0.4165, 0.9183, 0.0586], ["Be", 0.8111, 0.9088, 0.64], ["O", 0.524, 0.7738, 0.2603], ["Be", 0.5561, 0.537, 0.0212], ["O", 0.1027, 0.8677, 0.7496], ["Be", 0.4025, 0.6415, 0.9328], ["O", 0.9427, 0.3002, 0.3056], ["O", 0.3809, 0.3366, 0.2412], ["O", 0.4643, 0.6586, 0.0643], ["Be", 0.5909, 0.1279, 0.0476], ["O", 0.3571, 0.603, 0.6246], ["Be", 0.5188, 0.0737, 0.3829], ["O", 0.2471, 0.7319, 0.4601], ["Be", 0.7447, 0.3131, 0.7832], ["Be", 0.5119, 0.8089, 0.1101], ["Be", 0.4728, 0.635, 0.2181], ["Be", 0.4215, 0.9945, 0.5916], ["Ti", 0.8805, 0.569, 0.8615], ["Ti", 0.7456, 0.9655, 0.1979], ["Ti", 0.6024, 0.8318, 0.4122], ["Be", 0.9147, 0.3256, 0.9906], ["O", 0.1264, 0.9569, 0.9692], ["Be", 0.9972, 0.2609, 0.4417], ["Ti", 0.7297, 0.8951, 0.9048], ["O", 0.8283, 0.8288, 0.2895], ["Be", 0.258, 0.6059, 0.7378], ["O", 0.4669, 0.1248, 0.6764], ["O", 0.8211, 0.5323, 0.2795], ["Be", 0.3591, 0.1525, 0.9403], ["O", 0.829, 0.3939, 0.0954], ["O", 0.3007, 0.71, 0.8546], ["Ti", 0.5551, 0.3497, 0.2035], ["O", 0.2283, 0.4824, 0.8222], ["Ti", 0.0289, 0.0125, 0.8126], ["Be", 0.4994, 0.5838, 0.5868], ["O", 0.5178, 0.1128, 0.9246], ["O", 0.0471, 0.9131, 0.4645], ["O", 0.5085, 0.7223, 0.5137], ["O", 0.8883, 0.6613, 0.1062], ["Ti", 0.1593, 0.7799, 0.9236], ["Be", 0.3865, 0.1842, 0.1926], ["O", 0.1476, 0.2196, 0.4028], ["O", 0.5009, 0.9596, 0.4751], ["O", 0.9052, 0.5361, 0.7047], ["O", 0.1115, 0.1463, 0.7591], ["O", 0.3047, 0.1387, 0.0714], ["O", 0.264, 0.9052, 0.2817], ["O", 0.7598, 0.9211, 0.4984], ["Be", 0.8012, 0.5383, 0.1288], ["Ti", 0.2517, 0.4431, 0.2778], ["O", 0.5492, 0.2025, 0.4604], ["O", 0.5828, 0.3234, 0.7438], ["O", 0.7962, 0.7358, 0.8983], ["O", 0.1377, 0.3664, 0.1733], ["O", 0.403, 0.8609, 0.6574], ["O", 0.2109, 0.7789, 0.0874], ["Ti", 0.8498, 0.6303, 0.5552], ["Ti", 0.0655, 0.786, 0.5872], ["Be", 0.7181, 0.3729, 0.9872], ["Ti", 0.0466, 0.2212, 0.1973], ["O", 0.6984, 0.3387, 0.3048], ["Ti", 0.2284, 0.7368, 0.2792], ["O", 0.1415, 0.6407, 0.6408], ["Be", 0.8883, 0.1594, 0.6291], ["O", 0.134, 0.0708, 0.2171], ["O", 0.9833, 0.4302, 0.9174], ["O", 0.8408, 0.2839, 0.6843], ["O", 0.4677, 0.513, 0.8819], ["O", 0.7317, 0.4625, 0.8581], ["O", 0.7785, 0.2506, 0.9151], ["O", 0.2749, 0.0423, 0.5555], ["Ti", 0.9162, 0.6789, 0.2765], ["O", 0.053, 0.6458, 0.8973], ["Be", 0.9111, 0.3908, 0.6166], ["Be", 0.4435, 0.9663, 0.9183], ["Be", 0.3519, 0.4139, 0.8499], ["Ti", 0.2317, 0.0648, 0.3835], ["O", 0.3632, 0.2682, 0.8473], ["O", 0.5394, 0.8552, 0.8742], ["O", 0.9168, 0.1478, 0.4899], ["Be", 0.2326, 0.5938, 0.5281], ["Ti", 0.2768, 0.144, 0.7112], ["O", 0.6959, 0.8892, 0.7262], ["Be", 0.505, 0.2034, 0.8048], ["O", 0.8735, 0.9942, 0.9088], ["Be", 0.8359, 0.1272, 0.9818], ["O", 0.678, 0.8364, 0.0734], ["O", 0.3223, 0.0341, 0.8408], ["O", 0.9012, 0.0246, 0.684], ["Be", 0.1785, 0.3407, 0.517], ["Ti", 0.55, 0.7903, 0.7171], ["O", 0.9738, 0.664, 0.4592], ["Be", 0.1036, 0.5009, 0.8815], ["O", 0.5318, 0.1788, 0.1637], ["O", 0.9654, 0.1955, 0.0443], ["Ti", 0.8961, 0.9882, 0.4204], ["O", 0.7129, 0.6672, 0.4523], ["O", 0.8071, 0.4566, 0.514], ["Ti", 0.2478, 0.9707, 0.1094], ["O", 0.5408, 0.455, 0.5189], ["Be", 0.5913, 0.4877, 0.7941], ["O", 0.8828, 0.0525, 0.2624], ["O", 0.3072, 0.2943, 0.5999], ["O", 0.8992, 0.78, 0.6456], ["Be", 0.756, 0.7105, 0.0428], ["O", 0.3291, 0.5967, 0.2454], ["Be", 0.3684, 0.75, 0.5537], ["Be", 0.8319, 0.3768, 0.2493], ["O", 0.221, 0.4662, 0.4419], ["O", 0.5539, 0.5225, 0.2698], ["O", 0.5895, 0.6157, 0.7121], ["Ti", 0.4859, 0.287, 0.5801], ["O", 0.5814, 0.3835, 0.0438], ["O", 0.0369, 0.3542, 0.5549], ["O", 0.0861, 0.6557, 0.2607], ["O", 0.3757, 0.1093, 0.3192], ["Ti", 0.6696, 0.4891, 0.4092]]}, "run_times": ["r²SCAN and HSE06 on the channel's crystal in our DFT code (8 atoms): 8 s on 16 vCPUs (Intel Xeon).", "melt, quench and vibrations of the glass with PET-MAD, 6 runs (120 atoms): 2,439 to 3,404 s each on 4 vCPUs (AMD EPYC).", "r²SCAN relaxation of the glass in our DFT code, 6 runs (120 atoms): 126 to 853 s each on 16 vCPUs (AMD EPYC, Intel Xeon).", "levels of the glass in our DFT code, once with HSE06 and twice with dielectric-dependent PBE0, 6 runs (120 atoms): 189 to 798 s each on 16 vCPUs (AMD EPYC, Intel Xeon).", "melt and quench of the insulator on the channel with PET-MAD, 10 runs (295 atoms): 785 to 1,847 s each on 16 vCPUs (AMD EPYC, Intel Xeon).", "r²SCAN relaxation of the stack in our DFT code, 10 runs (391 atoms): 169 to 336 s each on 16 vCPUs (AMD EPYC, Intel Xeon)."]}